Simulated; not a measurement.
{"material": "amorphous SiO₂/largely crystalline HfO₂ with an oxide layer of 50% Al and 50% Ti, at 3.6×10¹⁴ cations/cm²", "family": "thinner and thicker dipole layers between amorphous silica and largely crystalline hafnia", "design": {"dopant": "Al", "codopant": "Ti", "share": 50, "cations": 4}, "added_cations_1e14_per_cm2": {"Al": 1.81, "Ti": 1.81}, "method": "Learned potentials made this structure. NEP89 quenched the two films, and PET-MAD relaxed them, and then, with every mass set to 25 u, melted the middle of the stack at 5000 K, held it at 3200 K for 4.5 ps, cooled it to 1400 K in 9 ps and then to 100 K, and relaxed it. r²SCAN at 500 eV (PAW, Γ point, dipole correction) then relaxed it for up to 12 steps, towards 0.12 eV/Å. Atoms tagged 0 stayed where the potentials put them, and those tagged 2 moved as one body. The undoped stacks' and crystalline oxides' values were calculated beforehand in the DFT code, with the same PAW files. A threshold shift is the vacuum step of a blank, which is the same stack with a layer of HfO₂, less this stack's. The blank's layer has as many cations as this one. What HSE06 adds to the blank is taken from a blank with eight. No cell was tested for whether bonds still join the silica to the hafnia.", "check_against_measurements": "At this dose the method failed its check. With La, Al and Y, mean shifts from the blank were 0.165 V off, where predicting no shift gives 0.166, though the three came out in the measured order. From the stack with no layer, which wasn't the check's zero, they were 0.05 V off. The measured values were interpolated or scaled from other doses, and the other elements and quantities are unchecked at this one. Measured with Al alone, in other stacks: +40 mV for each 10¹⁴/cm² (Suarez-Segovia et al., IEEE Electron Device Letters), and +0.12 V for 0.56 nm of its oxide (Zheng et al., IEEE Transactions on Electron Devices, 2022). Measured with Ti alone, in other stacks: about +0.25 V for 1 nm of its oxide (Maeng et al., Applied Physics Letters 96, 082905, 2010).", "limits": "There is no silicon channel, gate metal or fixed charge, and the layer was put at the interface by hand. The potentials have no explicit long-range electrostatics. PET-MAD's energies favour large dipoles more than r²SCAN's do, so it probably exaggerates differences between layers. The slab's free faces can set its gap. The melt's height is fixed by an assumed volume for each oxide, which the added thickness mostly repeats.", "note": "This is one small glass. Its step scatters from glass to glass by 0.6 to 1.2 V, depending on the layer, so only the mean of many is a prediction. A state's shares are as the DFT code divides it among the atoms, and another division would give other shares.", "zero_of_the_shifts": "The blank only adds HfO₂ to HfO₂, which should shift nothing, yet its vacuum step lies 0.21 ± 0.05 V from that of the stack with no layer, for an unknown cause. So the zero of these shifts is unsure by about that much, and those from the blank were mostly more negative than the measured ones.", "threshold_shift_of_all_cells_V": {"mean": 0.027, "standard_error": 0.071, "cells": 127, "mean_from_the_stack_with_no_layer": 0.244}, "r2SCAN": {"vacuum_step_hafnia_less_silica_eV": -0.774, "slab_gap_eV": 2.784, "highest_filled_state_shares": {"Si": 0.0, "O": 0.95, "Hf": 0.05, "Ti": 0.0, "Al": 0.0}, "lowest_empty_state_shares": {"Si": 0.02, "O": 0.19, "Hf": 0.0, "Ti": 0.78, "Al": 0.01}, "threshold_shift_V": 0.108, "largest_force_left_eV_per_angstrom": 0.119, "dopants": {"Al": {"effective_coordination_number": 3.73, "oxygen_bond_angstrom": 1.771, "share_of_its_oxygens_on_Si": 0.86, "share_of_its_oxygens_on_Hf": 0.29}, "Ti": {"effective_coordination_number": 4.35, "oxygen_bond_angstrom": 1.851, "share_of_its_oxygens_on_Si": 0.44, "share_of_its_oxygens_on_Hf": 0.56}}, "Si_O_Si_bridges": 41, "oxygens_on_one_Si": 14, "O_O_bonds": 0}, "structure_from_the_learned_potentials": {"cell_angstrom": [10.5, 10.5, 28.0], "elements": "Si O Si O O O O O O Si O O Si O O O Si O O O Si O O O Si O O O O O Si O Si Si Si Si Si Si O O O O O Si Si O O O Si O O Si O Si Si O O Si O Si O O O O Si O O O O O Si O O O O Hf O O O O Hf O O Hf O Hf Hf O O O O O Hf O Hf O Hf O Hf Hf Hf O Hf O Hf O Hf O Hf O O Hf O O Hf O Hf O O O O O O Hf Hf Hf Hf O O O O Hf O O O O O O O O O Hf O O O O O Ti O Ti Al O Al O O", "tags": "11010110011110111000000011111010111100011100100100101001100110111001000112222112122212121111211211121212221122211211221112111221122222221111221211111111111", "positions_angstrom": [[9.703, 6.348, 11.245], [9.334, 1.198, 16.895], [9.562, 9.841, 6.678], [9.293, 6.775, 12.708], [8.583, 8.67, 6.07], [0.328, 7.525, 10.868], [2.569, 9.688, 12.771], [3.155, 3.699, 8.234], [9.185, 4.072, 5.974], [3.588, 5.413, 11.658], [3.207, 0.4, 10.343], [10.245, 10.093, 11.916], [7.796, 7.976, 9.836], [2.905, 9.26, 7.966], [3.268, 8.548, 10.509], [5.964, 2.713, 10.552], [2.586, 9.632, 9.477], [1.441, 1.63, 7.669], [7.373, 2.01, 6.153], [2.531, 6.176, 7.683], [7.741, 3.559, 6.605], [5.068, 5.57, 7.963], [2.299, 7.861, 5.743], [6.284, 1.317, 8.425], [3.606, 9.804, 11.536], [1.354, 3.105, 9.994], [8.925, 9.146, 9.998], [4.481, 4.147, 12.098], [5.065, 10.028, 12.097], [8.574, 0.166, 7.695], [6.421, 9.152, 12.213], [7.752, 3.458, 8.26], [4.887, 7.134, 13.802], [7.126, 2.343, 9.432], [5.654, 2.325, 15.087], [5.771, 3.197, 12.11], [7.122, 0.737, 7.168], [2.515, 6.272, 6.066], [0.587, 4.054, 7.689], [4.141, 7.981, 14.932], [5.499, 2.144, 13.451], [3.65, 5.637, 10.066], [2.121, 0.061, 5.765], [1.067, 1.28, 6.1], [0.212, 2.187, 13.783], [4.037, 5.784, 5.589], [10.129, 0.573, 5.766], [0.986, 9.757, 9.651], [3.575, 5.255, 8.518], [0.416, 9.106, 7.19], [10.162, 4.789, 11.161], [7.108, 8.424, 6.769], [0.155, 3.116, 15.059], [5.492, 5.781, 6.403], [1.964, 9.177, 6.64], [6.587, 8.365, 10.8], [6.188, 8.004, 13.319], [1.657, 3.068, 8.405], [7.347, 8.009, 8.329], [1.017, 3.909, 11.353], [8.482, 6.554, 10.192], [6.373, 9.893, 6.61], [3.959, 6.728, 12.516], [2.053, 4.995, 11.935], [10.408, 9.065, 10.582], [0.985, 2.749, 5.391], [1.237, 5.369, 5.518], [8.305, 1.671, 10.355], [6.233, 7.219, 6.137], [6.572, 4.59, 6.077], [0.334, 4.105, 6.088], [7.601, 10.18, 12.514], [7.883, 7.209, 15.585], [2.378, 8.229, 20.788], [0.614, 3.296, 22.603], [4.126, 7.116, 21.075], [5.872, 5.709, 20.589], [0.578, 1.564, 18.877], [4.157, 1.691, 18.747], [7.631, 0.489, 22.54], [5.781, 5.611, 18.58], [4.122, 3.3, 22.602], [0.621, 0.487, 22.546], [4.12, 1.865, 21.077], [0.401, 8.418, 14.531], [0.626, 7.113, 21.082], [9.59, 6.81, 14.672], [7.618, 3.299, 22.599], [7.388, 1.774, 18.887], [4.399, 3.137, 15.719], [0.098, 6.345, 16.23], [4.155, 6.903, 18.929], [9.369, 4.448, 22.177], [5.919, 9.282, 16.902], [7.856, 2.63, 17.2], [2.365, 0.452, 20.592], [7.497, 8.152, 17.402], [0.733, 9.5, 18.746], [5.828, 0.258, 18.354], [2.368, 4.448, 22.177], [2.37, 0.158, 18.421], [5.87, 2.98, 20.782], [0.809, 7.932, 17.209], [4.119, 5.74, 22.543], [0.616, 1.862, 21.075], [4.133, 8.548, 22.603], [6.871, 5.431, 15.578], [0.864, 6.847, 18.903], [5.871, 4.45, 22.171], [7.626, 8.548, 22.601], [5.877, 8.232, 20.78], [4.089, 8.187, 16.922], [2.344, 9.295, 16.821], [9.369, 5.708, 20.596], [2.457, 5.638, 18.501], [2.321, 1.551, 16.911], [9.379, 9.701, 22.172], [9.38, 8.23, 20.788], [8.64, 4.977, 14.551], [5.779, 6.716, 16.881], [9.406, 8.813, 17.167], [0.631, 8.545, 22.609], [1.925, 3.944, 17.533], [0.42, 2.658, 17.046], [9.509, 10.477, 18.523], [7.622, 1.864, 21.071], [5.879, 9.698, 22.172], [2.612, 6.761, 16.903], [7.428, 6.877, 18.916], [5.874, 0.456, 20.589], [7.617, 5.741, 22.549], [7.626, 7.116, 21.076], [4.123, 0.489, 22.545], [2.368, 2.976, 20.791], [9.375, 0.455, 20.585], [2.363, 5.704, 20.593], [4.179, 4.34, 18.445], [4.136, 9.64, 18.583], [7.123, 3.16, 15.106], [7.156, 3.922, 12.442], [0.62, 5.737, 22.554], [2.378, 9.698, 22.177], [7.589, 9.73, 18.74], [9.368, 2.983, 20.783], [6.078, 1.376, 16.399], [6.713, 4.345, 17.322], [5.454, 5.699, 14.331], [0.917, 9.697, 13.445], [0.96, 2.743, 12.479], [3.558, 2.898, 17.366], [8.219, 3.522, 13.698], [9.132, 2.037, 13.176], [8.71, 0.778, 11.799], [0.73, 0.752, 14.279], [9.392, 3.75, 17.554]]}, "structure_after_r2SCAN": {"cell_angstrom": [10.5, 10.5, 28.0], "elements": "Si O Si O O O O O O Si O O Si O O O Si O O O Si O O O Si O O O O O Si O Si Si Si Si Si Si O O O O O Si Si O O O Si O O Si O Si Si O O Si O Si O O O O Si O O O O O Si O O O O Hf O O O O Hf O O Hf O Hf Hf O O O O O Hf O Hf O Hf O Hf Hf Hf O Hf O Hf O Hf O Hf O O Hf O O Hf O Hf O O O O O O Hf Hf Hf Hf O O O O Hf O O O O O O O O O Hf O O O O O Ti O Ti Al O Al O O", "tags": "11010110011110111000000011111010111100011100100100101001100110111001000112222112122212121111211211121212221122211211221112111221122222221111221211111111111", "positions_angstrom": [[9.801, 6.507, 11.154], [9.171, 1.517, 16.805], [9.562, 9.841, 6.678], [9.857, 6.683, 12.722], [8.583, 8.67, 6.07], [0.287, 7.742, 10.653], [2.454, 10.073, 12.725], [3.155, 3.699, 8.234], [9.185, 4.072, 5.974], [3.488, 5.527, 11.623], [3.2, 0.594, 10.214], [10.169, 10.248, 11.895], [7.722, 8.173, 9.858], [2.905, 9.26, 7.966], [3.136, 8.766, 10.566], [5.896, 2.803, 10.496], [2.537, 9.791, 9.433], [1.441, 1.63, 7.669], [7.373, 2.01, 6.153], [2.531, 6.176, 7.683], [7.741, 3.559, 6.605], [5.068, 5.57, 7.963], [2.299, 7.861, 5.743], [6.284, 1.317, 8.425], [3.507, 10.08, 11.499], [1.36, 3.095, 9.985], [8.852, 9.346, 9.962], [4.43, 4.299, 12.044], [4.962, 10.274, 12.088], [8.574, 0.166, 7.695], [6.29, 9.353, 12.154], [7.752, 3.458, 8.26], [4.715, 7.324, 13.712], [7.083, 2.386, 9.42], [5.515, 2.572, 15.022], [5.71, 3.345, 12.038], [7.122, 0.737, 7.168], [2.515, 6.272, 6.066], [0.587, 4.054, 7.689], [3.995, 8.235, 14.806], [5.428, 2.323, 13.391], [3.587, 5.735, 10.033], [2.121, 0.061, 5.765], [1.067, 1.28, 6.1], [0.014, 2.408, 13.742], [4.037, 5.784, 5.589], [10.129, 0.573, 5.766], [0.936, 10.018, 9.594], [3.575, 5.255, 8.518], [0.416, 9.106, 7.19], [10.198, 4.977, 10.759], [7.108, 8.424, 6.769], [-0.054, 3.397, 14.97], [5.492, 5.781, 6.403], [1.964, 9.177, 6.64], [6.451, 8.683, 10.681], [6.033, 8.137, 13.174], [1.657, 3.068, 8.405], [7.347, 8.009, 8.329], [0.929, 4.025, 11.229], [8.355, 6.812, 10.464], [6.373, 9.893, 6.61], [3.78, 6.875, 12.454], [1.974, 5.051, 11.888], [10.353, 9.291, 10.501], [0.985, 2.749, 5.391], [1.237, 5.369, 5.518], [8.245, 1.749, 10.369], [6.233, 7.219, 6.137], [6.572, 4.59, 6.077], [0.334, 4.105, 6.088], [7.523, 10.288, 12.54], [7.766, 7.492, 15.468], [2.212, 8.553, 20.683], [0.449, 3.62, 22.498], [3.961, 7.44, 20.97], [5.707, 6.033, 20.484], [0.418, 1.876, 18.777], [3.978, 2.018, 18.648], [7.465, 0.813, 22.435], [5.62, 5.947, 18.479], [3.957, 3.624, 22.497], [0.456, 0.811, 22.441], [3.955, 2.189, 20.972], [0.284, 8.697, 14.589], [0.461, 7.437, 20.977], [9.525, 6.999, 14.642], [7.453, 3.623, 22.494], [7.224, 2.088, 18.798], [4.249, 3.396, 15.609], [-0.057, 6.581, 16.224], [3.994, 7.234, 18.814], [9.203, 4.772, 22.072], [5.759, 9.592, 16.785], [7.709, 2.955, 17.135], [2.199, 0.776, 20.487], [7.344, 8.466, 17.268], [0.586, 9.819, 18.629], [5.678, 0.558, 18.262], [2.203, 4.772, 22.072], [2.219, 0.48, 18.318], [5.705, 3.304, 20.677], [0.659, 8.27, 17.094], [3.954, 6.064, 22.438], [0.451, 2.186, 20.97], [3.967, 8.872, 22.498], [6.724, 5.733, 15.503], [0.718, 7.185, 18.794], [5.706, 4.774, 22.066], [7.461, 8.872, 22.496], [5.712, 8.556, 20.675], [3.936, 8.5, 16.813], [2.209, 9.625, 16.703], [9.204, 6.032, 20.491], [2.292, 5.97, 18.392], [2.152, 1.868, 16.804], [9.214, 10.025, 22.068], [9.214, 8.554, 20.683], [8.458, 5.246, 14.461], [5.625, 7.028, 16.761], [9.252, 9.136, 17.068], [0.466, 8.869, 22.504], [1.766, 4.258, 17.449], [0.264, 2.975, 16.98], [9.347, 10.782, 18.424], [7.456, 2.188, 20.966], [5.714, 10.022, 22.067], [2.456, 7.079, 16.786], [7.254, 7.214, 18.802], [5.708, 0.78, 20.484], [7.452, 6.065, 22.444], [7.461, 7.439, 20.971], [3.958, 0.813, 22.44], [2.202, 3.3, 20.686], [9.21, 0.779, 20.48], [2.197, 6.028, 20.488], [4.025, 4.674, 18.307], [3.981, 9.96, 18.48], [6.963, 3.433, 15.057], [7.09, 4.088, 12.342], [0.455, 6.061, 22.449], [2.212, 10.022, 22.072], [7.428, 10.035, 18.628], [9.203, 3.307, 20.678], [5.924, 1.655, 16.347], [6.594, 4.676, 17.257], [5.283, 5.908, 14.273], [0.828, 9.937, 13.459], [0.688, 2.93, 12.393], [3.405, 3.216, 17.268], [8.079, 3.744, 13.67], [8.935, 2.189, 13.193], [8.616, 0.909, 11.836], [0.561, 0.992, 14.261], [9.248, 4.058, 17.518]]}, "run_times": ["melt and quench of 2 cells with the learned potential PET-MAD, 64 runs (155 atoms): 1,878 to 4,129 s each on 4 vCPUs (AMD EPYC, Intel Xeon).", "r²SCAN relaxation, 128 runs (155 atoms): 105 to 705 s each on 16 vCPUs (AMD EPYC, Intel Xeon).", "HSE06 single point, 4 runs (155 atoms): 358 to 824 s each on 16 vCPUs (AMD EPYC, Intel Xeon)."]}